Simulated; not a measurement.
{"formula": "FePd8Ag2", "space_group": "C2/m", "property": "plasma frequency and Fermi velocity", "method": {"name": "r²SCAN", "program": "The DFT code and BoltzTraP2 26.3.1", "known_error": "In our tests on 28 metals, its plasma frequencies missed the measured ones by 13% in the median and were mostly too high, most of all in the magnets Fe and FeSn, at 1.7 and 2.6 times the measured."}, "notes": ["BoltzTraP2 interpolated the bands from 15425 irreducible k-points. The sums over the Fermi surface are at 300 K, without spin–orbit coupling. The plasma frequency is Drude's, unscreened. All electrons are taken to have one mean free path λ, which isn't calculated. Correlations that make electrons heavier are left out.", "These are the figures of the magnetic order that is given, and can change much with that order.", "The remaining notes are on the crystal's structure and ground state.", "r²SCAN puts the magnetic metals Cr, Fe and Co too low in energy beside many of their compounds, so one that has been made can seem unstable, most of all where that element is among its competing phases.", "r²SCAN can give a metal moments that are too large, or that the real one lacks, and can choose the wrong order."], "values": {"plasma_frequency_eV": 4.31, "rms_fermi_velocity_1e5_m_per_s": 4.11, "resistivity_times_mean_free_path_1e-16_ohm_m2": 15.3, "lowest_plasma_frequency_eV": 3.97, "highest_plasma_frequency_eV": 4.7, "resistivity_times_mean_free_path_along_best_axis_1e-16_ohm_m2": 14.2, "resistivity_times_mean_free_path_along_worst_axis_1e-16_ohm_m2": 17.8, "spin_polarisation_of_current_percent": 57}, "structure": {"cell": {"a": 14.151, "b": 3.927, "c": 6.216, "beta": 105.46}, "sites": [["Fe", "2a", 0, 0, 0], ["Pd", "4i", 0.087, 0, 0.4411], ["Pd", "4i", 0.1776, 0, 0.9085], ["Pd", "4i", 0.369, 0, 0.8298], ["Pd", "4i", 0.4562, 0, 0.2707], ["Ag", "4i", 0.2738, 0, 0.3631]], "relaxed_in": "r²SCAN", "starting_structure": "a calculated one from the Alexandria database"}, "ground_state": {"method": "r²SCAN", "program": "dft", "energy_above_hull_meV_per_atom": 17, "magnetic_order": "ferromagnetic"}, "notes_on_the_results": {"notes": ["The plasma frequency is 4.70 eV at 31° from [101], 4.23 along b and 3.97 at 13° from [10−1], with a root mean square of 4.31.", "The resistivity times λ is 14.2 × 10⁻¹⁶ Ω m² at 32° from [101], 14.4 along b and 17.8 at 12° from [10−1], with a harmonic mean of 15.3.", "The mean plasma frequency is 3.82 eV for the majority spin and 2.00 eV for the minority spin, which add in squares. In these sums the two spins have 0.12 and 0.52 states per eV and atom, with root-mean-square velocities of 8.35 and 2.12 × 10⁵ m/s. With one relaxation time, the current's spin polarisation is 57%, in favour of the majority spin."]}, "run_times": {"this_property": ["r²SCAN single point with band energies, 83 runs (11 atoms, 600 k-points, spin-polarised): from 32 s (bands at 359 k-points) to 68 s (bands at 320 k-points) on 16 vCPUs, summing to 66 min.", "BoltzTraP2, band interpolation and Boltzmann transport, 4 runs (11 atoms): from 22 s (15 bands, 128 irreducible k-points) to 61 s (16 bands, 2,740 irreducible k-points) on 4 vCPUs (Intel Xeon), summing to 2.3 min.", "BoltzTraP2, band interpolation and Boltzmann transport, 2 runs (11 atoms, 16 bands): 3.8 min (7,352 irreducible k-points) and 11 min (15,425 irreducible k-points) on 32 vCPUs (AMD EPYC).", "Together these used 26 vCPU-hours."]}}